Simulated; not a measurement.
{"formula": "C4H6Cl4Cu4N4", "space_group": "P2_1/c", "property": "band gap", "method": {"name": "HSE06, without phonons or spin–orbit coupling, but for the values that name the coupling", "program": "dft", "known_error": "In our tests on 80 compounds of Cu or Ag, HSE06 missed the measured gap by 0.35 eV on average, and was usually too narrow."}, "notes": ["HSE06's band edges were sought on its k-mesh, at points where the ground state's bands lie at or near their edges, and where its own levels pointed to a narrower gap. So a place that symmetry doesn't fix is usually taken from those bands, and is only rough.", "Coordinates of k are in the reciprocal axes of the conventional cell.", "The remaining notes are on the crystal's structure and ground state.", "r²SCAN binds monovalent Cu in halides too weakly against divalent Cu and the metal, by 0.3 to 0.5 eV for each Cu atom in our tests against measurement. So it makes the real CuCl, CuBr and CuI unstable, and halides with less Cu too stable."], "structure": {"cell": {"a": 6.801, "b": 6.106, "c": 13.474, "beta": 97.95}, "sites": [["Cu", "4e", 0.1032, 0.0949, 0.3389], ["Cu", "4e", 0.1721, 0.1468, 0.0493], ["C", "4e", 0.3987, 0.7083, 0.3417], ["C", "4e", 0.4566, 0.6339, 0.9241], ["N", "4e", 0.3384, 0.0389, 0.4308], ["N", "4e", 0.3815, 0.1763, 0.5103], ["H", "4e", 0.2579, 0.632, 0.3527], ["H", "4e", 0.375, 0.7101, 0.7689], ["H", "4e", 0.511, 0.5811, 0.3412], ["Cl", "4e", 0.1176, 0.1946, 0.7024], ["Cl", "4e", 0.1259, 0.7168, 0.5681]], "relaxed_in": "r²SCAN+rVV10", "starting_structure": "a measured one from the Crystallography Open Database"}, "values": {"band_gap_eV": 1.25, "gap_type": "indirect", "valence_top_at": "zone-boundary point k = (0.5, 0, 0)", "conduction_bottom_at": "near k = (0, 0.3, 0)", "least_direct_gap_eV": 1.32, "least_direct_gap_at": "zone-boundary point k = (0.5, 0, 0)", "band_gap_with_spin_orbit_eV": 1.24}, "ground_state": {"method": "r²SCAN+rVV10", "program": "dft", "energy_above_hull_meV_per_atom": 222, "band_gap_eV": 0.48, "magnetic_order": "none"}, "notes_on_the_results": {"notes": ["The gap with spin–orbit coupling is HSE06's, less the 0.01 eV that the coupling takes from the gap in r²SCAN on this structure."]}, "run_times": {"this_property": ["HSE06 single point with band energies (44 atoms, 32 k-points, bands at 6 k-points): 63 s on 32 vCPUs (AMD EPYC).", "r²SCAN single point (44 atoms, 18 k-points): 21 s on 4 vCPUs (AMD EPYC).", "r²SCAN single point (44 atoms, 72 k-points): 19 s on 16 vCPUs (AMD EPYC).", "r²SCAN single point with band energies, 2 runs (44 atoms, 50 k-points): 17 s (bands at 23 k-points) and 41 s (bands at 93 k-points) on 16 vCPUs (AMD EPYC).", "r²SCAN+SOC single point with band energies (44 atoms, 32 k-points, with a search for the band edges over many further k-points): 39 s on 16 vCPUs (AMD EPYC).", "Together these used 66 vCPU-minutes.", "Of these, the runs added for a study of the band edges with spin–orbit coupling (methods run: r²SCAN, r²SCAN+SOC) used 32 vCPU-minutes.", "A calculation may also rest on runs that weren't added for it."]}}